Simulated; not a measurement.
{"formula": "(H3O)2ZrF6", "space_group": "C2/c", "property": "Bader charges", "method": {"name": "r²SCAN+rVV10, with Bader's analysis of the density", "program": "our DFT code", "known_error": "In our tests on over 100 crystals, our DFT code's and VASP's mean charges of an element differed by 0.01 e in the median, and by about 0.3 e at most, in perchlorates, where our DFT code's match a calculation with all the electrons."}, "notes": ["A Bader charge is not an oxidation state: in a salt it's usually smaller, and in an alloy it also counts how the atoms share the space.", "Our own script averages the atoms' charges, and gives any maximum of the density on a bond between two like atoms of a non-metal or metalloid to those atoms.", "The remaining notes are on the crystal's structure and ground state.", "The gap in r²SCAN+rVV10 is typically 20 to 30% too narrow, by our tests."], "structure": {"cell": {"a": 6.892, "b": 12.484, "c": 6.662, "beta": 109.51}, "sites": [["Zr", "4e", 0, 0.0498, 0.25], ["O", "8f", 0.0688, 0.3227, 0.0011], ["H", "8f", 0.0846, 0.3184, 0.573], ["H", "8f", 0.1164, 0.2693, 0.1207], ["H", "8f", 0.1147, 0.3979, 0.0547], ["F", "8f", 0.0078, 0.0916, 0.5563], ["F", "8f", 0.1883, 0.1906, 0.3042], ["F", "8f", 0.2018, 0.5009, 0.1401]], "relaxed_in": "r²SCAN+rVV10", "starting_structure": "a calculated one from the Materials Project"}, "values": {"mean_charges_e": {"Zr": 2.89, "O": -1.27, "H": 0.7, "F": -0.76}, "mean_basin_volumes_Å3": {"Zr": 9.2, "O": 17.0, "H": 1.2, "F": 14.1}}, "ground_state": {"method": "r²SCAN+rVV10", "program": "our DFT code", "energy_above_hull_meV_per_atom": 0, "magnetic_order": "none"}, "run_times": {"this_property": ["Our DFT code, r²SCAN+rVV10 single point with Bader charges (30 atoms, 135 k-points): 14 s on 16 vCPUs (AMD EPYC)."]}}